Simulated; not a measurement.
{"formula": "BaCeV2O8", "space_group": "P-3m1", "property": "Bader charges", "method": {"name": "r²SCAN, with Bader's analysis of the density", "program": "our DFT code", "known_error": "In our tests on over 100 crystals, our DFT code's and VASP's mean charges of an element differed by 0.01 e in the median, and by about 0.3 e at most, in perchlorates, where our DFT code's match a calculation with all the electrons."}, "notes": ["Sites are numbered by element in the order of the structure's list, and are given only where an element's atoms differ by 0.05 e or more.", "A Bader charge is not an oxidation state: in a salt it's usually smaller, and in an alloy it also counts how the atoms share the space.", "Our own script averages the atoms' charges, and gives any maximum of the density on a bond between two like atoms of a non-metal or metalloid to those atoms.", "The remaining notes are on the crystal's structure and ground state.", "In our tests on thirteen oxides of pentavalent V, the gap in r²SCAN was from 13% narrower than the measured one to 30% wider, and more often wider."], "values": {"mean_charges_e": {"Ba": 1.69, "Ce": 2.49, "V": 2.26, "O": -1.09}, "charges_of_unlike_sites_e": {"O1": -0.97, "O2": -1.12}, "mean_basin_volumes_Å3": {"Ba": 25.2, "Ce": 16.5, "V": 7.7, "O": 18.3}}, "structure": {"cell": {"a": 5.722, "c": 7.555}, "sites": [["Ba", "1a", 0, 0, 0], ["Ce", "1b", 0, 0, 0.5], ["V", "2d", "1/3", "2/3", 0.2303], ["O", "2d", "1/3", "2/3", 0.0133], ["O", "6i", 0.1675, 0.8325, 0.3028]], "relaxed_in": "r²SCAN", "starting_structure": "a calculated one from the Alexandria database"}, "ground_state": {"method": "r²SCAN", "program": "our DFT code", "energy_above_hull_meV_per_atom": 30, "magnetic_order": "none"}, "notes_on_the_results": {"notes": ["The basins leave out 5% of the cell, where the density is under 0.001 electrons per bohr³."]}, "run_times": {"this_property": ["Our DFT code, r²SCAN single point with Bader charges (12 atoms, 240 k-points): 24 s on 4 vCPUs (AMD EPYC)."]}}